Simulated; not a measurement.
{"formula": "TaB2", "space_group": "P6/mmm", "property": "relaxed structure and ground state", "method": {"name": "r²SCAN-L", "program": "VASP 6.6.1", "in_general": "The crystal is relaxed with density functional theory in VASP, a plane-wave PAW code, using r²SCAN-L, a meta-GGA functional that takes the density's Laplacian in place of the orbitals' kinetic energy, with spin. DFT starts from a learned potential's guess (PET-MAD or PET-OMat) where that lies near the starting structure, and from the starting structure too where the guess goes far. A few collinear magnetic orders are tried wherever a moment survives, and the relaxation keeps the starting symmetry unless such an order lowers it. All this is at 0 K, for perfectly ordered crystals, without zero-point energy, spin–orbit coupling, a Hubbard U or long-range dispersion forces. VASP gives the energies, forces and stresses, and our own optimiser moves the atoms and the cell, with the stress corrected for the finite cutoff. With moments it converges badly in VASP at these settings. In our tests on 16 small magnets a tenth of its runs failed, and only four crystals had a result after four or more hours on 16 CPUs. Four elements that it doesn't take here converged in it to energies that seem too low by over 0.1 eV per atom, and a compound could do the same.", "caveats": ["In our tests this functional took one or more elements, which it isn't run on, to energies that seem too low by over 0.1 eV per atom. A compound could do the same."]}, "values": {"volume_Å3_per_atom": 9.19, "density_g_per_cm3": 12.2, "formation_energy_eV_per_atom": -0.596, "band_gap_eV": 0.0, "magnetic_order": "none"}, "structure": {"cell": {"a": 3.09, "c": 3.334}, "sites": [["Ta", "1a", 0, 0, 0], ["B", "2d", "1/3", "2/3", 0.5]], "relaxed_in": "r²SCAN-L", "starting_structure": "a measured one from the Crystallography Open Database", "before_relaxation": {"space_group": "P6/mmm", "cell": {"a": 3.098, "c": 3.24}, "sites": [["Ta", "1a", 0, 0, 0], ["B", "2d", "1/3", "2/3", 0.5]]}}, "measured": ["Measured at an unlisted temperature: a = 3.098 Å and c = 3.240 Å (Rieger et al., Monatshefte für Chemie - Chemical Monthly, 1965; COD 1510838). The relaxed volume is 2.4% larger."], "notes_on_the_results": {"notes": ["Relaxed TaB₂: space group P6/mmm, 3 atoms in the primitive cell, 9.19 Å³ per atom, 12.20 g/cm³", "Neighbours: Ta has 12 B at 2.44 Å and 8 Ta (6 at 3.09 and 2 at 3.33 Å). B has 3 B at 1.78 Å and 6 Ta at 2.44 Å.", "Formation energy: −0.596 eV per atom, from bcc Ta (space group Im-3m) and α-rhombohedral B (space group R-3m).", "Magnetism: no moments. No lower state came from starting with parallel spins.", "Band gap (r²SCAN-L): none, so it is a metal. The density of states at the Fermi level, averaged over about 0.1 eV, is 0.34 per eV per atom."]}, "run_times": {"this_calculation": ["VASP, r²SCAN-L single point, 3 runs (3 atoms, light settings): from 39 s (10×10×10 k-mesh) to 2.9 min (10×10×10 k-mesh, spin-polarised) on 4 vCPUs (AMD EPYC), summing to 4.5 min.", "The learned potential PET-OMat, finite-difference Hessian to precondition DFT's relaxation, 2 runs (3 atoms): 8 to 13 s each on 4 vCPUs (AMD EPYC).", "VASP, r²SCAN-L relaxation (3 atoms, 900 k-points, 3 steps): 86 s on 4 vCPUs (AMD EPYC).", "VASP, r²SCAN-L relaxation (3 atoms, 4,624 k-points, 3 steps): 93 s on 16 vCPUs (Intel Xeon).", "VASP, r²SCAN-L single point with band energies (3 atoms, 2,028 k-points, bands at 317 k-points): 74 s on 4 vCPUs (Intel Xeon).", "Together these used 55 vCPU-minutes."]}}